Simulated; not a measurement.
{"formula": "Cs2HgO2", "space_group": "I4/mmm", "property": "surface energy and band edges", "of": {"face": "(1 0 1)", "termination": "Cs, with O at 0.83 Å beneath it as cut"}, "method": {"name": "r²SCAN+rVV10 on a slab, with HSE06 for the band edges that are marked so", "program": "dft", "known_error": "In our tests on ten faces, ionisation energies were on average 0.4 eV off in HSE06 and 0.8 in r²SCAN, and up to 1.1 and 1.7 too low (MgO), and seven faces' affinities 0.3 and 0.4 eV off on average, and up to 0.9 and 1.2; the surface energy is untested."}, "notes": ["The cut breaks 12.2 Cs–O (3.10 Å) bonds per nm², for the two new faces together.", "The slab is bare and stoichiometric. A learned potential (PET-OMat) chose its cut and starting positions, from which r²SCAN+rVV10 relaxed it, with its middle held. A reconstruction may have been missed.", "The values leave out spin–orbit coupling.", "The remaining notes are on the crystal's structure and ground state.", "The gap in r²SCAN+rVV10 is typically 20 to 30% too narrow, by our tests."], "values": {"surface_energy_J_per_m2": 0.35, "ionisation_energy_eV": 3.18, "electron_affinity_eV": 0.73, "ionisation_energy_hse06_eV": 3.84, "electron_affinity_hse06_eV": 0.4, "tensile_surface_stress_averaged_over_directions_N_per_m": 0.2, "outer_atoms_move_out_from_slab_middle_A": {"Cs": -0.06}}, "structure": {"cell": {"a": 4.347, "c": 14.501}, "sites": [["Cs", "4e", 0, 0, 0.3355], ["Hg", "2a", 0, 0, 0], ["O", "4e", 0, 0, 0.1354]], "relaxed_in": "r²SCAN+rVV10", "starting_structure": "a measured one from the Crystallography Open Database", "slab": {"atoms": 30, "thickness_A": 25.0, "surface_cell": {"a": 4.35, "b": 7.88, "gamma": 106.0}}}, "ground_state": {"method": "r²SCAN+rVV10", "program": "dft", "energy_above_hull_meV_per_atom": 0, "magnetic_order": "none"}, "run_times": {"this_property": ["The learned potential PET-OMat, first guess at the structure, which DFT may not use (5 atoms): 13 s on 4 vCPUs (AMD EPYC).", "The learned potential PET-OMat, screening and relaxations of candidate slabs, 3 runs (at most 128 atoms): from 27 s (1 face) to 7.0 min (13 faces) on 16 vCPUs (AMD EPYC), summing to 8.0 min.", "r²SCAN+rVV10 relaxation in a fixed cell, 4 runs (cell with vacuum): from 15 s (25 atoms, 9 k-points, 4 steps) to 26 s (30 atoms, 16 k-points, 5 steps) on 16 vCPUs (AMD EPYC), summing to 78 s.", "r²SCAN+rVV10 relaxation in a fixed cell, 2 runs (16 k-points, cell with vacuum): 16 s (15 atoms, 2 steps) and 17 s (10 atoms, 4 steps) on 4 vCPUs (AMD EPYC).", "r²SCAN+rVV10 single point, 3 runs (cell with vacuum): from 14 s (25 atoms, 16 k-points) to 21 s (30 atoms, 15 k-points) on 16 vCPUs (AMD EPYC), summing to 49 s.", "r²SCAN+rVV10 single point, 9 runs: from 7 s (5 atoms, 128 k-points) to 32 s (20 atoms, 15 k-points, cell with vacuum) on 4 vCPUs (AMD EPYC), summing to 1.9 min.", "r²SCAN+rVV10 single point with band energies, 3 runs (cell with vacuum): from 12 s (15 atoms, 25 k-points, bands at 23 k-points) to 39 s (30 atoms, 15 k-points, bands at 32 k-points) on 16 vCPUs (AMD EPYC), summing to 82 s.", "r²SCAN+rVV10 single point with band energies, 2 runs (5 atoms, bands at 1 k-point): 5 s (64 k-points) and 5 s (75 k-points) on 4 vCPUs (AMD EPYC).", "HSE06 single point with band energies (5 atoms, 64 k-points, bands at 1 k-point): 7 s on 16 vCPUs (AMD EPYC).", "HSE06 single point, 3 runs (cell with vacuum): from 12 s (10 atoms, 9 k-points) to 28 s (20 atoms, 9 k-points) on 16 vCPUs (AMD EPYC), summing to 61 s.", "Together these used 3.6 vCPU-hours.", "These runs were for 3 cuts of its faces together."]}}